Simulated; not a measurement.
{"formula": "La12Co6Si", "space_group": "Im-3", "property": "plasma frequency and Fermi velocity", "method": {"name": "r²SCAN", "program": "The DFT code and BoltzTraP2 26.3.1", "known_error": "In our tests on 28 metals, its plasma frequencies missed the measured ones by 13% in the median and were mostly too high, most of all in the magnets Fe and FeSn, at 1.7 and 2.6 times the measured."}, "notes": ["BoltzTraP2 interpolated the bands from 1245 irreducible k-points. The sums over the Fermi surface are at 300 K, without spin–orbit coupling, averaged over magnetic domains. The plasma frequency is Drude's, unscreened. All electrons are taken to have one mean free path λ, which isn't calculated. Correlations that make electrons heavier are left out.", "These are the figures of the magnetic order that is given, and can change much with that order.", "The remaining notes are on the crystal's structure and ground state.", "r²SCAN puts the magnetic metals Cr, Fe and Co too low in energy beside many of their compounds, so one that has been made can seem unstable, most of all where that element is among its competing phases.", "r²SCAN can give a metal moments that are too large, or that the real one lacks, and can choose the wrong order."], "caution": "The crystal's structure or ground state is in some doubt; see the notes after the results.", "structure": {"cell": {"a": 10.118}, "sites": [["La", "24g", 0, 0.1895, 0.3068], ["Co", "12e", 0.112, 0, 0.5], ["Si", "2a", 0, 0, 0]], "relaxed_in": "r²SCAN", "starting_structure": "a calculated one from the Alexandria database"}, "values": {"plasma_frequency_eV": 1.81, "rms_fermi_velocity_1e5_m_per_s": 2.26, "resistivity_times_mean_free_path_1e-16_ohm_m2": 37.8, "spin_polarisation_of_current_percent": 13}, "ground_state": {"method": "r²SCAN", "program": "dft", "energy_above_hull_meV_per_atom": 98, "magnetic_order": "ferrimagnetic", "kind_of_order_is_decided_in_this_method": false}, "notes_on_the_results": {"notes": ["The mean plasma frequency is 1.36 eV for the majority spin and 1.20 eV for the minority spin, which add in squares. In these sums the two spins have 0.33 and 0.34 states per eV and atom, with root-mean-square velocities of 2.42 and 2.10 × 10⁵ m/s. With one relaxation time, the current's spin polarisation is 13%, in favour of the majority spin.", "The remaining notes are on the crystal's structure and ground state.", "The magnetic order is undecided, since the lowest states are too close to rank with confidence.", "A non-collinear magnetic order, of which none was calculated, is likely to be lower.", "In its magnetic order, a distortion strains the crystal by up to 0.3% and shifts atoms by up to 0.02 Å, which is averaged out in the structure that is given."]}, "run_times": {"this_property": ["r²SCAN single point with band energies, 13 runs (19 atoms, 6×6×6 k-mesh, spin-polarised): from 82 s (bands at 38 k-points) to 6.4 min (bands at 311 k-points) on 16 vCPUs, summing to 37 min.", "BoltzTraP2, band interpolation and Boltzmann transport, 5 runs (19 atoms): from 5 s (25 bands, 200 irreducible k-points) to 15 s (25 bands, 1,245 irreducible k-points) on 4 vCPUs, summing to 40 s.", "Together these used 9.8 vCPU-hours."]}}